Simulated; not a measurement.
{"formula": "Cs2SiPo3", "space_group": "C2/m", "property": "relaxed structure and formation energy", "method": {"name": "r²SCAN+rVV10", "program": "our DFT code", "known_error": "On compounds with a large volume per atom in our tests, it missed measured formation enthalpies by 0.06 eV per atom and volumes by 1.7% on average."}, "notes": ["The values with spin–orbit coupling rest on a further run, with no atom moved. All the others leave it out. In our tests on six compounds, our DFT code and VASP differed by 0.01 eV per atom on average in the coupling's effect on the formation energy.", "The hull is built from a list of measured and predicted phases of these elements, in the same method. Most of those were relaxed by a learned potential and then loosely by DFT, which in a few left the potential's cell as it was.", "Without spin–orbit coupling, which lowers free atoms of Tl, Pb, Bi and Po, the cohesive energy is too high.", "The density takes Po's mass number as 209.", "A label such as Cs1 counts that element's sites, in the structure's order.", "Our list of phases has no other structure of this formula, so none was compared.", "Nearly all the compounds of Po from which the hull is built are copies of like elements' compounds, so a missing competing phase is likelier than usual.", "Polonium has no stable isotope, so this crystal is radioactive.", "Its two gaps alone don't show whether spin–orbit coupling has inverted the bands.", "Without spin–orbit coupling, the gap in r²SCAN+rVV10 of a compound of Pb, Bi or Po can be far wider than the real one, as it is in PbTe and Bi₂Te₃.", "With spin–orbit coupling a gap in r²SCAN+rVV10 is usually too narrow, unless the bands are inverted, so it needn't be nearer the real one than the gap without."], "values": {"formation_energy_eV_per_atom": -0.63, "energy_above_hull_meV_per_atom": 54, "cohesive_energy_eV_per_atom": 2.91, "band_gap_eV": 0.99, "gap_is_direct": false, "least_direct_gap_eV": 1.14, "density_g_per_cm3": 5.62, "volume_Å3_per_atom": 45.37, "magnetic_order": "none", "formation_energy_with_spin_orbit_eV_per_atom": -0.568, "band_gap_with_spin_orbit_eV": 0.68, "least_direct_gap_with_spin_orbit_eV": 0.81, "dimensions_of_bonding": 3, "is_polar": false, "nearest_neighbours_Å": {"Si–Po": 2.57, "Cs–Po": 3.79}, "neighbours": {"Cs1": "7 Po at 3.81 to 4.05 Å, 3 Si (2 at 4.45 and 1 at 4.58 Å) and 1 Cs at 4.47 Å", "Cs2": "9 Po at 3.79 to 4.56 Å, 1 Cs at 4.47 Å and 2 Si at 4.49 and 4.59 Å [2 more Si at 4.86 Å]", "Si": "4 Po (2 at 2.57 and 2 at 2.71 Å) [tetrahedron, angles 92 to 115°]", "Po1": "2 Si at 2.71 Å (88° apart), 6 Po at 3.89 to 4.41 Å and 6 Cs (2 at 4.05, 2 at 4.27 and 2 at 4.56 Å)", "Po2": "1 Si at 2.57 Å and 5 Cs (3 at 3.81 and 2 at 4.02 Å)", "Po3": "1 Si at 2.57 Å, 5 Cs at 3.79 to 4.16 Å and 1 Po at 4.06 Å"}, "shortest_distances_of_other_pairs_Å": {"Si–Si": 3.77}, "lowest_mixture_of_other_formulas": [{"formula": "Cs2Po3", "space_group": "Pnma", "share_of_atoms": 0.833, "formation_energy_eV_per_atom": -0.822, "structure_is_by_analogy": true}, {"formula": "Si", "share_of_atoms": 0.167}], "energy_above_that_mixture_meV_per_atom": 54}, "structure": {"cell": {"a": 14.619, "b": 7.872, "c": 10.9, "beta": 119.77}, "sites": [["Cs", "4i", 0.0988, 0, 0.368], ["Cs", "4i", 0.296, 0, 0.159], ["Si", "4i", 0.3871, 0, 0.8125], ["Po", "4g", 0, 0.2527, 0], ["Po", "4i", 0.1963, 0, 0.7631], ["Po", "4i", 0.4084, 0, 0.5918]], "relaxed_in": "r²SCAN+rVV10", "before_relaxation": {"source": "a guess, made by putting other elements into another crystal's structure, with its cell estimated from like compounds, by learned potentials and a fit to DFT's volumes", "space_group": "C2/m", "cell": {"a": 15.574, "b": 7.962, "c": 11.351, "beta": 124.48}, "sites": [["Cs", "4i", 0.0886, 0, 0.3653], ["Cs", "4i", 0.3031, 0, 0.1645], ["Si", "4i", 0.3842, 0, 0.8133], ["Po", "4g", 0, 0.2544, 0], ["Po", "4i", 0.2021, 0, 0.7629], ["Po", "4i", 0.3941, 0, 0.5962]]}}, "notes_on_the_results": {"notes": ["DFT reaches this structure both by itself and after a learned potential has taken the relaxation's first steps. No distortion of lower symmetry was looked for, except any that an order of spins or orbitals brings, so the crystal may be unstable against one.", "The formation energy is relative to bcc Cs, diamond Si and simple cubic Po.", "No moments survive from a start with parallel spins.", "The band gap is indirect, from Γ to the zone-boundary point k = (1, 0, −0.5). The least direct gap lies at a point near k = (0.82, 0, −0.42). Here k is in the reciprocal axes of the conventional cell."]}, "run_times": {"relaxation_and_ground_state": ["The learned potential PET-MAD, first guess at the structure, which DFT may not use (12 atoms): 8 s on 4 vCPUs (AMD EPYC).", "Our DFT code, r²SCAN+rVV10 single point, 3 runs (12 atoms): from 40 s (12 k-points) to 2.4 min (18 k-points, spin-polarised) on 4 vCPUs (Intel Xeon), summing to 5.5 min.", "Our DFT code, r²SCAN+rVV10 relaxation, 4 runs (12 atoms): from 91 s (16 k-points, 7 steps) to 6.0 min (18 k-points, 31 steps) on 16 vCPUs (Intel Xeon), summing to 15 min.", "Our DFT code, r²SCAN+rVV10 single point with band energies, 4 runs (12 atoms, 18 k-points): from 24 s (bands at 20 k-points) to 33 s (bands at 61 k-points) on 16 vCPUs (Intel Xeon), summing to 1.9 min.", "Our DFT code, r²SCAN+rVV10+SOC single point with band energies, 2 runs (12 atoms, 12 k-points): 2.4 min (bands at 13 k-points) and 16 min (with a search for the band edges over many further k-points) on 16 vCPUs (Intel Xeon).", "Together these used 9.9 vCPU-hours."]}}